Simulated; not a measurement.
{"formula": "Cs2CuCl4", "space_group": "Pnma", "property": "relaxed structure and ground state", "method": {"name": "PBE0", "program": "dft", "in_general": "The crystal is relaxed with density functional theory in a plane-wave PAW code, using PBE0, a hybrid functional with a quarter of exact exchange, with spin. DFT starts from a learned potential's guess (PET-MAD or PET-OMat) where that lies near the starting structure, and from the starting structure too where the guess goes far. A few collinear magnetic orders are tried wherever a moment survives, and the relaxation keeps the starting symmetry unless such an order lowers it. All this is at 0 K, for perfectly ordered crystals, without zero-point energy, spin–orbit coupling, a Hubbard U or long-range dispersion forces. Here r²SCAN relaxes each crystal first and searches its magnetic orders. PBE0 then relaxes it again on a coarser k-mesh, and its energy is corrected to the usual mesh by the change that r²SCAN shows between the two. In HSE06, where we tested it, that leaves an error of about 2 meV per atom in an insulator, and up to 20 in a metal. Where both functionals give a crystal no moments and a gap of over 0.15 eV, and r²SCAN shows that the coarser mesh displaces its structure, that is corrected in the same way."}, "values": {"volume_Å3_per_atom": 34.58, "density_g_per_cm3": 3.23, "formation_energy_eV_per_atom": -1.57, "band_gap_eV": 3.47, "least_direct_gap_eV": 3.47, "magnetic_order": "ferromagnetic", "net_spin_moment_μB_per_formula_unit": 1.0, "largest_atomic_spin_moment_μB": 0.68}, "structure": {"cell": {"a": 9.965, "b": 7.748, "c": 12.54}, "sites": [["Cs", "4c", 0.0092, 0.25, 0.176], ["Cs", "4c", 0.1338, 0.25, 0.5985], ["Cu", "4c", 0.2299, 0.25, 0.9162], ["Cl", "4c", 0.0087, 0.25, 0.8763], ["Cl", "4c", 0.3434, 0.25, 0.0725], ["Cl", "8d", 0.2126, 0.0136, 0.359]], "relaxed_in": "PBE0", "starting_structure": "a measured one from the Crystallography Open Database", "before_relaxation": {"space_group": "Pnma", "cell": {"a": 9.76, "b": 7.609, "c": 12.397}, "sites": [["Cs", "4c", 0.0056, 0.25, 0.1748], ["Cs", "4c", 0.134, 0.25, 0.6032], ["Cu", "4c", 0.2305, 0.25, 0.9181], ["Cl", "4c", 0.0054, 0.25, 0.8812], ["Cl", "4c", 0.343, 0.25, 0.0751], ["Cl", "8d", 0.2063, 0.0112, 0.3556]]}}, "measured": ["Measured at an unlisted temperature: a = 9.760 Å, b = 7.609 Å and c = 12.397 Å (McGinnety, Journal of the American Chemical Society 94, 8406, 1972; COD 4124510). The relaxed volume is 5.2% larger. In the measured cell, the relaxed fractional coordinates put every atom within 0.08 Å of its measured place."], "notes_on_the_results": {"notes": ["Relaxed Cs₂CuCl₄: space group Pnma, 28 atoms in the primitive cell, 34.58 Å³ per atom, 3.23 g/cm³", "Neighbours: Cs1 has 9 Cl at 3.50 to 3.93 Å and 1 Cu at 3.93 Å. Cs2 has 11 Cl at 3.60 to 4.15 Å and 2 Cu at 4.03 and 4.10 Å. Cu has 4 Cl (2 at 2.24 and 2 at 2.26 Å) [CuCl₄, with angles of 99, 100, 132 and 133°]. Cl1 has 1 Cu at 2.26 Å and 5 Cs at 3.70 to 3.93 Å. Cl2 has 1 Cu at 2.26 Å and 5 Cs at 3.56 to 3.89 Å. Cl3 has 1 Cu at 2.24 Å and 5 Cs (3 at 3.50 to 3.60 and 2 at 4.05 to 4.15 Å).", "DFT ends in this structure both from the starting structure and from a learned potential's guess. Those two relaxations were in r²SCAN, from whose result PBE0 went on.", "Formation energy: −1.570 eV per atom, from bcc Cs (space group Im-3m), fcc Cu (space group Fm-3m) and Cl₂ molecules.", "Magnetism: undecided, since PBE0 can't rank its best parallel and opposed orders. The results here are for the one that is ferromagnetic, with a net moment of 1.00 μB per formula unit (μ₀M = 0.048 T). The moments within atomic spheres, whose radii are about 0.4 of each atom's shortest bond and so grow with it, are Cu 0.68, Cl1 0.06, Cl2 0.06, Cl3 0.06 μB. r²SCAN searched the magnetic orders from ten collinear starts, and its best with opposed spins was then relaxed in PBE0, as were parallel spins. In PBE0 it lies 0.3 meV per Cu below them, which is too little to rank them. In r²SCAN itself, the best order with opposed spins lies 0.7 meV per Cu below parallel spins.", "r²SCAN had relaxed the crystal to 33.12 Å³ per atom.", "Band gap (PBE0): 3.47 eV, direct, at Γ. Both edges belong to the minority spin. On this structure r²SCAN's gap is 0.87 eV, and direct."]}, "run_times": {"this_calculation": ["The learned potential PET-MAD, first guess at the structure, which DFT may not use (28 atoms): 10 s on 4 vCPUs (AMD EPYC).", "r²SCAN single point, 4 runs (28 atoms): from 14 s (18 k-points, light settings) to 49 s (12 k-points, spin-polarised) on 4 vCPUs (AMD EPYC), summing to 2.2 min.", "r²SCAN single point, 19 runs (spin-polarised): from 10 s (28 atoms, 18 k-points, light settings) to 59 s (56 atoms, 24 k-points) on 16 vCPUs, summing to 8.1 min.", "r²SCAN relaxation, 2 runs (28 atoms, spin-polarised): 14 s (12 k-points, 3 steps) and 54 s (24 k-points, 6 steps) on 16 vCPUs (AMD EPYC).", "PBE0 single point, 3 runs (spin-polarised): from 39 s (56 atoms, 2 k-points) to 44 s (28 atoms, 4 k-points) on 32 vCPUs (AMD EPYC), summing to 2.1 min.", "PBEsol+U single point, 4 runs (spin-polarised): from 15 s (28 atoms, 4 k-points) to 41 s (56 atoms, 2 k-points) on 4 vCPUs (AMD EPYC), summing to 96 s.", "PBEsol+U search for the lowest filling of the orbitals, 2 runs (spin-polarised, light settings): 1.8 min (56 atoms, 2 k-points) and 2.7 min (28 atoms, 4 k-points) on 4 vCPUs (AMD EPYC).", "PBE0 single point, 2 runs (spin-polarised): 2.0 min (28 atoms, 4 k-points) and 16 min (56 atoms, 2 k-points) on 32 vCPUs (AMD EPYC).", "PBE0 relaxation, 2 runs (spin-polarised, 5 steps): 85 s (28 atoms, 4 k-points) and 1.8 min (56 atoms, 2 k-points) on 32 vCPUs (AMD EPYC).", "r²SCAN single point with band energies, 2 runs (28 atoms, 54 k-points, spin-polarised): 27 s (bands at 4 k-points) and 61 s (bands at 57 k-points) on 16 vCPUs (AMD EPYC).", "Together these used 16 vCPU-hours."]}}